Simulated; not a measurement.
{"material": "amorphous Y₀.₆Hf₀.₄O₁.₇ on Ge", "family": "amorphous insulators on silicon, germanium and other cubic channels", "design": {"channel": "Ge", "host": "Y", "guest": "Hf", "share": 0.4, "nitrogen": 0}, "what": "one cell of amorphous Y₀.₆Hf₀.₄O₁.₇", "formula": "Hf15Y22O63", "method": "Quenched from the melt with the learned potential PET-MAD, which also gave the vibrations, and relaxed with its cell in r²SCAN (our DFT code). The gap with vibrations is from one snapshot, so its difference from the gap at rest is noisy. A gap is at Γ. It passes over one filled level for every 20 anions, and up to as many empty ones that are spread over fewer than ten atoms. The optical permittivity is from r²SCAN in VASP.", "check_against_measurements": {"summary": "This method failed its check, against internal photoemission from one group on 12 channels and photoemission from seven groups on silicon. Between channels, a change in the insulator's conduction edge over the channel's valence edge was 0.68 eV off (root mean square), where 0.5 was allowed and predicting no change gives 0.70. A change of insulator was 0.69 eV off for electrons, against 0.64, and 0.87 for holes, against 0.92. Without silica, both were about twice as far off as predicting no change. Against internal photoemission, the conduction edges of insulators other than silica lay 0.5 eV too low on silicon, on average, and 0.5 eV too high on germanium. Barriers for holes were 0.7 eV too high on average, and Al₂O₃'s and HfO₂'s on silicon 0.9 to 2.3 eV too high. Nine of the alloy channels weren't compared, SiGe among them. The channel's gap, which the barrier for electrons subtracts, is unchecked, as are the density, the permittivity and the bonds.", "properties": {}}, "caveats": ["By our own rule, a cell is partly crystallised if its cations' strongest Bragg peak is over half a perfect crystal's. Glassy ones have 0.15 to 0.4 of it, and some lie between.", "The hybrid's gaps of these glasses can miss those of real films by about 2 eV either way. Silica's is 9.9 eV against a measured 8.9 (Afanas'ev and Stesmans, 2000)."], "quench_ps": 13.8, "partly_crystallised": false, "density_g_cm3": 6.439, "optical_permittivity_zz": 3.806, "gap_ev": {"r2scan": 4.106, "hse06": 5.102, "dielectric_dependent_pbe0": 5.958, "dielectric_dependent_pbe0_with_vibrations": 5.857}, "cations": {"Hf": {"anions_around": 5.933, "median_bond_angstrom": 2.097}, "Y": {"anions_around": 6.591, "median_bond_angstrom": 2.299}}, "largest_force_left_ev_angstrom": 0.019, "structure_from_learned_potential": {"lattice_angstrom": [[11.328, 0.0, 0.0], [0.0, 11.328, 0.0], [0.0, 0.0, 11.328]], "sites_fractional": [["O", 0.9033, 0.2009, 0.3844], ["Hf", 0.9295, 0.8574, 0.3253], ["Y", 0.1803, 0.6512, 0.3156], ["Hf", 0.0644, 0.1108, 0.3976], ["O", 0.1698, 0.3311, 0.0096], ["O", 0.5128, 0.9804, 0.9096], ["O", 0.5661, 0.7861, 0.4433], ["Hf", 0.3292, 0.9211, 0.3194], ["Hf", 0.052, 0.1875, 0.0082], ["Y", 0.5431, 0.6193, 0.7432], ["O", 0.8483, 0.7297, 0.58], ["O", 0.9527, 0.5194, 0.9851], ["Hf", 0.3831, 0.8866, 0.8001], ["Y", 0.4902, 0.1728, 0.3794], ["O", 0.6831, 0.2874, 0.8928], ["O", 0.3806, 0.3759, 0.0967], ["O", 0.9466, 0.8296, 0.1471], ["O", 0.7136, 0.9777, 0.5715], ["Y", 0.4257, 0.6314, 0.4926], ["O", 0.0135, 0.0157, 0.2413], ["Y", 0.5854, 0.7708, 0.2404], ["Hf", 0.4277, 0.503, 0.2169], ["O", 0.1877, 0.584, 0.5372], ["O", 0.67, 0.2141, 0.4481], ["O", 0.4944, 0.3408, 0.2893], ["Y", 0.6695, 0.4055, 0.3447], ["O", 0.6966, 0.7407, 0.0675], ["Y", 0.8245, 0.4215, 0.8648], ["O", 0.6456, 0.8113, 0.7192], ["Y", 0.5785, 0.2955, 0.0661], ["O", 0.8508, 0.8114, 0.8559], ["O", 0.1095, 0.1752, 0.5696], ["Y", 0.9587, 0.3821, 0.3163], ["O", 0.3699, 0.2377, 0.5177], ["O", 0.1807, 0.392, 0.7079], ["O", 0.9568, 0.966, 0.7101], ["O", 0.008, 0.2597, 0.1583], ["Hf", 0.0964, 0.92, 0.0911], ["O", 0.9146, 0.4491, 0.7015], ["O", 0.152, 0.2641, 0.3501], ["O", 0.8748, 0.1363, 0.0038], ["Y", 0.3054, 0.7114, 0.0039], ["Y", 0.2874, 0.0751, 0.5838], ["O", 0.4379, 0.9932, 0.4556], ["O", 0.6268, 0.1325, 0.1495], ["O", 0.0389, 0.0095, 0.9301], ["Hf", 0.0213, 0.3124, 0.6646], ["O", 0.4601, 0.9044, 0.1955], ["O", 0.4974, 0.741, 0.9024], ["Hf", 0.8151, 0.8603, 0.6837], ["O", 0.2393, 0.9647, 0.7343], ["O", 0.0588, 0.5138, 0.2225], ["Y", 0.2368, 0.3806, 0.5005], ["O", 0.3213, 0.5022, 0.3624], ["O", 0.9239, 0.9902, 0.4539], ["O", 0.7155, 0.5801, 0.8783], ["O", 0.7824, 0.3336, 0.2158], ["O", 0.559, 0.5817, 0.3317], ["O", 0.1999, 0.9987, 0.423], ["Hf", 0.1132, 0.4945, 0.0538], ["O", 0.2539, 0.5811, 0.1415], ["O", 0.7667, 0.803, 0.3192], ["O", 0.434, 0.785, 0.6479], ["O", 0.0919, 0.7657, 0.9876], ["O", 0.4648, 0.0245, 0.6885], ["Y", 0.8935, 0.7055, 0.0065], ["Y", 0.7198, 0.66, 0.4593], ["Y", 0.9862, 0.5903, 0.5571], ["Y", 0.2486, 0.2538, 0.1888], ["O", 0.2718, 0.7391, 0.8054], ["Hf", 0.5459, 0.902, 0.572], ["Y", 0.8209, 0.1545, 0.1852], ["O", 0.2075, 0.843, 0.2036], ["Hf", 0.8057, 0.1216, 0.5139], ["O", 0.1916, 0.097, 0.0808], ["Hf", 0.2138, 0.5859, 0.7246], ["O", 0.2963, 0.9044, 0.9685], ["O", 0.3784, 0.5405, 0.6705], ["Hf", 0.5898, 0.5976, 0.006], ["O", 0.06, 0.6788, 0.716], ["O", 0.017, 0.7241, 0.3915], ["Y", 0.3366, 0.3781, 0.8998], ["O", 0.865, 0.1919, 0.663], ["O", 0.9966, 0.2484, 0.8417], ["O", 0.4404, 0.2092, 0.9373], ["O", 0.8263, 0.5066, 0.4091], ["O", 0.7355, 0.0237, 0.8177], ["O", 0.6088, 0.477, 0.1288], ["Y", 0.4042, 0.0373, 0.0606], ["O", 0.0357, 0.401, 0.5048], ["O", 0.2198, 0.5406, 0.9097], ["O", 0.4639, 0.6593, 0.1245], ["Y", 0.6599, 0.8593, 0.9119], ["Y", 0.5764, 0.1383, 0.8143], ["Hf", 0.8974, 0.0892, 0.8244], ["O", 0.3589, 0.1086, 0.2466], ["O", 0.5999, 0.5682, 0.5722], ["O", 0.4866, 0.4957, 0.9007], ["O", 0.3329, 0.758, 0.3798], ["Y", 0.0963, 0.8509, 0.8049]]}, "structure_after_r2scan": {"lattice_angstrom": [[11.508, -0.078, -0.223], [-0.078, 11.168, 0.033], [-0.223, 0.033, 11.325]], "sites_fractional": [["O", 0.8985, 0.2013, 0.3748], ["Hf", 0.9235, 0.8521, 0.3283], ["Y", 0.1787, 0.6512, 0.3184], ["Hf", 0.06, 0.1133, 0.3944], ["O", 0.17, 0.33, 0.019], ["O", 0.529, 0.9808, 0.9069], ["O", 0.565, 0.7831, 0.4489], ["Hf", 0.3292, 0.9241, 0.3157], ["Hf", 0.0464, 0.1911, 0.0135], ["Y", 0.5427, 0.6127, 0.7485], ["O", 0.8506, 0.7272, 0.581], ["O", 0.9604, 0.5189, 0.975], ["Hf", 0.388, 0.8887, 0.8053], ["Y", 0.483, 0.1793, 0.4001], ["O", 0.6924, 0.2913, 0.8847], ["O", 0.3848, 0.3755, 0.0951], ["O", 0.9446, 0.8165, 0.1524], ["O", 0.7118, 0.976, 0.5648], ["Y", 0.422, 0.6286, 0.4969], ["O", 0.9945, 0.0135, 0.2405], ["Y", 0.5856, 0.7676, 0.2477], ["Hf", 0.4225, 0.5048, 0.2196], ["O", 0.1912, 0.5857, 0.5378], ["O", 0.6689, 0.2129, 0.4397], ["O", 0.4821, 0.3414, 0.2994], ["Y", 0.6639, 0.4034, 0.3316], ["O", 0.6977, 0.7456, 0.0726], ["Y", 0.8313, 0.4248, 0.856], ["O", 0.65, 0.8047, 0.7152], ["Y", 0.5917, 0.3087, 0.049], ["O", 0.8538, 0.8113, 0.8556], ["O", 0.1089, 0.1775, 0.5643], ["Y", 0.9497, 0.3873, 0.3074], ["O", 0.3621, 0.2397, 0.5276], ["O", 0.1744, 0.3952, 0.7094], ["O", 0.959, 0.9639, 0.7096], ["O", 0.9824, 0.2696, 0.148], ["Hf", 0.0827, 0.9223, 0.0989], ["O", 0.9143, 0.4513, 0.6918], ["O", 0.146, 0.2657, 0.3406], ["O", 0.8742, 0.1222, 0.9977], ["Y", 0.3002, 0.7246, 0.0158], ["Y", 0.2835, 0.0697, 0.5823], ["O", 0.4314, 0.9919, 0.4605], ["O", 0.6247, 0.1259, 0.1161], ["O", 0.0432, 0.0107, 0.931], ["Hf", 0.0183, 0.3141, 0.6604], ["O", 0.4638, 0.9024, 0.2051], ["O", 0.5067, 0.7386, 0.9016], ["Hf", 0.8155, 0.8605, 0.6807], ["O", 0.2431, 0.9651, 0.7356], ["O", 0.0543, 0.5191, 0.2167], ["Y", 0.2284, 0.3807, 0.5015], ["O", 0.3172, 0.5, 0.3645], ["O", 0.9224, 0.9887, 0.4546], ["O", 0.7235, 0.5818, 0.8959], ["O", 0.7646, 0.3281, 0.1986], ["O", 0.5518, 0.5816, 0.3377], ["O", 0.1976, 0.0038, 0.4115], ["Hf", 0.1167, 0.4965, 0.0527], ["O", 0.2546, 0.5808, 0.1481], ["O", 0.7641, 0.7952, 0.3272], ["O", 0.435, 0.7807, 0.6521], ["O", 0.0933, 0.7694, 0.9903], ["O", 0.4667, 0.0252, 0.6882], ["Y", 0.8899, 0.698, 0.0055], ["Y", 0.7131, 0.6513, 0.4703], ["Y", 0.9908, 0.5949, 0.5543], ["Y", 0.2604, 0.2516, 0.1947], ["O", 0.2744, 0.7424, 0.8148], ["Hf", 0.5446, 0.8986, 0.5765], ["Y", 0.8173, 0.1497, 0.174], ["O", 0.2076, 0.8439, 0.1977], ["Hf", 0.805, 0.1194, 0.5053], ["O", 0.1699, 0.0979, 0.1063], ["Hf", 0.2173, 0.5878, 0.7285], ["O", 0.3217, 0.9147, 0.9707], ["O", 0.377, 0.5365, 0.6799], ["Hf", 0.5897, 0.6039, 0.0123], ["O", 0.0671, 0.6801, 0.7143], ["O", 0.02, 0.7241, 0.3949], ["Y", 0.3395, 0.3774, 0.9029], ["O", 0.8683, 0.1908, 0.6536], ["O", 0.9931, 0.2524, 0.8406], ["O", 0.4499, 0.2125, 0.9295], ["O", 0.8178, 0.5054, 0.4007], ["O", 0.7397, 0.0223, 0.8032], ["O", 0.6029, 0.4826, 0.1413], ["Y", 0.4454, 0.0425, 0.0682], ["O", 0.0315, 0.4029, 0.4985], ["O", 0.2255, 0.5412, 0.9145], ["O", 0.4622, 0.6613, 0.1234], ["Y", 0.6692, 0.858, 0.9078], ["Y", 0.5823, 0.1395, 0.8102], ["Hf", 0.9004, 0.0877, 0.8208], ["O", 0.3714, 0.1078, 0.2473], ["O", 0.5946, 0.5609, 0.5798], ["O", 0.5013, 0.4824, 0.9064], ["O", 0.3313, 0.7597, 0.3817], ["Y", 0.0999, 0.8536, 0.8071]]}, "run_times": ["r²SCAN and HSE06 on the channel's crystal in our DFT code (8 atoms): 44 s on 16 vCPUs (Intel Xeon).", "melt, quench and vibrations of the glass with PET-MAD, 6 runs (100 atoms): 817 to 2,435 s each on 4 vCPUs (AMD EPYC, Intel Xeon).", "r²SCAN relaxation of the glass in our DFT code, 6 runs (100 atoms): 162 to 617 s each on 16 vCPUs (AMD EPYC, Intel Xeon).", "levels of the glass in our DFT code, once with HSE06 and twice with dielectric-dependent PBE0, 6 runs (100 atoms): 438 to 1,400 s each on 16 vCPUs (AMD EPYC, Intel Xeon).", "melt and quench of the insulator on the channel with PET-MAD, 10 runs (220 atoms): 492 to 1,293 s each on 16 vCPUs (AMD EPYC, Intel Xeon).", "r²SCAN relaxation of the stack in our DFT code, 10 runs (220 atoms): 246 to 796 s each on 16 vCPUs (AMD EPYC, Intel Xeon)."]}